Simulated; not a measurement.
{"formula": "Hf2V3Mn", "space_group": "R-3m", "property": "relaxed structure and formation energy", "method": {"name": "r²SCAN", "program": "dft", "known_error": "On magnetic metals in our tests, it missed measured formation enthalpies by 0.08 eV per atom and volumes by 2% on average. Its competing phases and elements may have used any of our builds. Put on one zero, their energies agreed within 0.13 meV per atom in nine of ten, but about one magnetic run in fifty ended in another state."}, "notes": ["A learned potential took the relaxation's first steps, and DFT finished it. No distortion of lower symmetry was looked for, except any that an order of spins or orbitals brings, so the crystal may be unstable against one.", "The values with spin–orbit coupling rest on a further run, with no atom moved and the spins started along c. All the others leave it out.", "The hull is built from a list of measured and predicted phases of these elements, in the same method. Most of those were relaxed by a learned potential and then loosely by DFT, which in a few left the potential's cell as it was.", "In our tests the cohesive energies of 22 transition metals missed by 0.4 eV per atom on average, and a compound carries its elements' errors in proportion.", "The states at the Fermi level are averaged over about 0.1 eV.", "The formation energy is relative to hcp Hf, bcc V and antiferromagnetic δ-Mn (lower in r²SCAN than its usual form).", "Our list of phases has no other structure of this formula, so none was compared.", "r²SCAN can give a metal moments that are too large, or that the real one lacks, and can choose the wrong order."], "structure": {"cell": {"a": 5.21, "c": 12.416}, "sites": [["Hf", "6c", 0, 0, 0.3748], ["V", "9d", 0.5, 0, 0.5], ["Mn", "3a", 0, 0, 0]], "relaxed_in": "r²SCAN", "before_relaxation": {"source": "a calculated one from the Alexandria database", "space_group": "R-3m", "cell": {"a": 5.222, "c": 11.973}, "sites": [["Hf", "6c", 0, 0, 0.3739], ["V", "9d", 0.5, 0, 0.5], ["Mn", "3a", 0, 0, 0]]}}, "values": {"formation_energy_eV_per_atom": -0.098, "energy_above_hull_meV_per_atom": 0, "cohesive_energy_eV_per_atom": 5.09, "band_gap_eV": 0.0, "states_at_fermi_level_per_eV_per_atom": 0.87, "unenhanced_sommerfeld_coefficient_mJ_per_K2_per_mol_of_atoms": 2.06, "density_g_per_cm3": 9.64, "volume_Å3_per_atom": 16.22, "magnetic_order": "ferrimagnetic", "kind_of_order_is_decided_in_this_method": true, "net_moment_μB_per_formula_unit": 1.63, "formation_energy_with_spin_orbit_eV_per_atom": -0.102, "band_gap_with_spin_orbit_eV": 0.0, "states_at_fermi_level_with_spin_orbit_per_eV_per_atom": 0.9, "dimensions_of_bonding": 3, "is_polar": false, "nearest_neighbours_Å": {"V–Mn": 2.56, "Hf–V": 2.99}, "neighbours": {"Hf": "9 V (3 at 2.99 and 6 at 3.03 Å), 3 Mn at 3.05 Å and 4 Hf (1 at 3.11 and 3 at 3.18 Å)", "V": "2 Mn at 2.56 Å, 4 V at 2.61 Å and 6 Hf (2 at 2.99 and 4 at 3.03 Å) [icosahedron]", "Mn": "6 V at 2.56 Å and 6 Hf at 3.05 Å [icosahedron]"}, "lowest_mixture_of_other_formulas": [{"formula": "HfVMn", "space_group": "Imma", "share_of_atoms": 0.5, "formation_energy_eV_per_atom": -0.188, "structure_is_from": "OQMD"}, {"formula": "V", "share_of_atoms": 0.333}, {"formula": "Hf", "share_of_atoms": 0.167}], "energy_above_that_mixture_meV_per_atom": -4}, "notes_on_the_results": {"notes": ["The relaxed crystal is itself among the listed phases, one from Alexandria."]}, "run_times": {"relaxation_and_ground_state": ["The learned potential PET-OMat, first guess at the structure, which DFT may not use (6 atoms): 9 s on 4 vCPUs (AMD EPYC).", "r²SCAN single point, 8 runs (spin-polarised): from 21 s (6 atoms, 98 k-points) to 3.8 min (6 atoms, 448 k-points, light settings) on 4 vCPUs (AMD EPYC), summing to 14 min.", "r²SCAN single point (12 atoms, 256 k-points, spin-polarised, light settings): 68 s on 16 vCPUs (AMD EPYC).", "r²SCAN relaxation, 2 runs (6 atoms): 10 s (484 k-points, 5 steps) and 18 s (432 k-points, 6 steps) on 4 vCPUs (AMD EPYC).", "r²SCAN relaxation, 2 runs (6 atoms, spin-polarised, 7 steps): 12 s (7×7×7 k-mesh) and 14 s (500 k-points) on 16 vCPUs (AMD EPYC).", "r²SCAN single point, 11 runs: from 9 s (6 atoms, 8×8×8 k-mesh, light settings) to 54 s (12 atoms, 256 k-points, spin-polarised, light settings) on 4 vCPUs (AMD EPYC), summing to 4.5 min.", "r²SCAN single point, 7 runs (spin-polarised, light settings): from 13 s (6 atoms, 484 k-points) to 60 s (12 atoms, 256 k-points) on 16 vCPUs (AMD EPYC), summing to 4.6 min.", "r²SCAN single point with band energies (6 atoms, 1,024 k-points, bands at 247 k-points, spin-polarised): 15 s on 16 vCPUs (AMD EPYC).", "r²SCAN single point with density of states (6 atoms, 6×6×6 k-mesh, 12×12×12 k-mesh for the density of states, spin-polarised): 10 s on 16 vCPUs (AMD EPYC).", "r²SCAN+SOC single point with density of states (6 atoms, 6×6×6 k-mesh, 12×12×12 k-mesh for the density of states): 22 s on 16 vCPUs (AMD EPYC).", "Together these used 3.1 vCPU-hours."]}}